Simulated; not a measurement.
{"title": "Diffusion of K through NbSi₂, by Si vacancies", "series": ["Guests in NbSi₂, on the Si site", "K in silicides, on a non-metal's site"], "method": "Plane-wave PAW DFT in our DFT code, in a neutral periodic cell of the ideal crystal, of fixed size, at 0 K, with no zero-point energy or spin–orbit coupling. The learned potential PET-OMat-S 1.0 proposed starting structures, and gives none of the values. r²SCAN relaxed them with quicker settings: a 2×2×2 k-mesh, a smearing of 0.2 eV, coarser grids, larger cores for a host's late metals, and plane waves that fade out around 390 eV. r²SCAN's energies are single points at those structures, on a 5×5×5 mesh (interpolated from a coarser one) with that cutoff at 390 eV and a search for lower electronic and magnetic states, and are extrapolated from a smearing of 0.1 eV to none. PBEsol, RPBE and optB86b-vdW gave single points on the coarse mesh, with spin only where r²SCAN has moments and with those structures stretched to each one's own lattice, and take r²SCAN's correction for the mesh.", "search": "The potential found 19 forms and tried 69 paths between them. r²SCAN then made 15 relaxations, screened the saddles that could matter by single points, and made 8 climbing-image elastic bands, from bent starts. No saddle's vibrations were calculated. The search allows one vacancy, within 5.5 Å of the guest, and at most one host atom on a wrong site, so it leaves out clusters of vacancies. This is diffusion through the perfect lattice, while in a real film grain boundaries are often much faster.", "definitions": "The migration barrier is the highest saddle of the lowest path found on which the guest can travel without end, over the defect's lowest form. The pair has to travel as a whole, so the vacancy must also get round the guest, or leave it and come back. A binding energy is positive where the two attract. The activation energies are the highest saddle over the lone guest on its site, with and without the cost of making the vacancy, and hold at low temperature while few guests are paired. But where a vacancy costs less than the binding energy, most guests on these sites are paired in equilibrium, so the one with equilibrium vacancies counts from the pair, and equals the migration barrier. Clusters aren't allowed for. A guest that prefers another sort of site has to pay that difference too. A removed host atom goes to a reservoir at either of two limits. Each is where the host meets that pure element (body-centred cubic Nb; diamond-cubic Si) or, if that comes first, where the other element's vacancies cost nothing. Each method has its own limits, which are named as in r²SCAN. These are outer bounds, which ignore antisites, the host's other compounds and any that the guest would form. A relaxation volume is by how much the defect would swell the crystal at a fixed shape (which the bulk modulus also assumes), and directions are on the conventional cell's three axes.", "known_errors": "Against measurements, the main method's activation energies with equilibrium vacancies, taken at a pure element's chemical potential or midway between the two and not at these records' narrower limits, were 51% off on average (2.25 eV, and at worst 101% too high, for Mo in MoSi₂) for 10 cases in TiC, ZrC, NbC, NiAl, MoSi₂, TiSi₂, CoSi₂ and TiN, and 9 were too high. That misses our mark for the values. The other functionals erred alike. The cell's size and the search's limits explain a part. The rest, which wasn't tested, is probably that real samples are off stoichiometry, and diffuse by clusters of defects or along boundaries. So diffusion in a real film may be many decades faster. The barrier wasn't checked apart from the other terms. In tests, a final mesh 1.6 times as dense moved 9 barriers by 0.01 eV on average (0.4% of their size, and 0.03 eV at most), and 21 vacancies' formation energies by 0.03 eV on average (1.4% of their size, and 0.13 eV at most). Cells of twice the size moved 14 barriers by 0.09 eV on average (3.0% of their size, and 0.39 eV at most), and 12 vacancies' formation energies by 0.07 eV on average (2.3% of their size, and 0.29 eV at most). VASP in our DFT code's place moved 7 barriers by 0.01 eV on average (0.3% of their size, and 0.02 eV at most), and 4 vacancies' formation energies by 0.01 eV on average (0.3% of their size, and 0.02 eV at most). The search can miss a lower path or form. Of 53 routes that a test searched again, twice as hard and with other potentials, 4 ended with a saddle or a resting form over 0.1 eV lower, and 2 with one that much higher, by up to 23% of the barrier. Binding energies are less sure in proportion. The denser mesh moved 7 of them by 0.03 eV on average (9% of their size, and 0.06 eV at most), and the larger cells moved 10 by 0.04 eV (10%, and 0.14 eV at most).", "host": {"name": "NbSi₂", "structure": "CrSi₂ type", "space_group": "P6_222 (180)", "r²SCAN lattice constants, Å": [4.795, 4.795, 6.582], "r²SCAN bulk modulus, GPa": 185, "supercell": "162 sites, at least 13.16 Å from their images", "formation energy, eV per atom": {"r²SCAN": -0.54, "PBEsol": -0.66, "RPBE": -0.53, "optB86b-vdW": -0.53}, "r²SCAN mean Bader charges, e": {"Nb": 0.9, "Si": -0.45}, "r²SCAN chemical potentials, in eV from the pure elements'": {"Nb-rich": {"Nb": 0.0, "Si": -0.8}, "Si-rich": {"Nb": -1.61, "Si": 0.0}}}, "values": {"migration barrier, eV": {"r²SCAN": 2.27, "PBEsol": 2.34, "RPBE": 2.18, "optB86b-vdW": 2.21}, "vacancy's formation energy, eV": {"against pure Si": {"r²SCAN": 2.43, "PBEsol": 2.77, "RPBE": 2.29, "optB86b-vdW": 2.43}, "Nb-rich": {"r²SCAN": 1.63, "PBEsol": 1.78, "RPBE": 1.5, "optB86b-vdW": 1.63}, "Si-rich": {"r²SCAN": 2.43, "PBEsol": 2.77, "RPBE": 2.29, "optB86b-vdW": 2.43}}, "activation energy with equilibrium vacancies, eV": {"Nb-rich": {"r²SCAN": 2.27, "PBEsol": 2.34, "RPBE": 2.18, "optB86b-vdW": 2.21}, "Si-rich": {"r²SCAN": 2.52, "PBEsol": 3.07, "RPBE": 2.53, "optB86b-vdW": 2.72}}, "binding energy of the lowest pair, eV": {"r²SCAN": 2.18, "PBEsol": 2.03, "RPBE": 1.95, "optB86b-vdW": 1.92}, "activation energy at a fixed concentration of vacancies, eV": {"r²SCAN": 0.09, "PBEsol": 0.3, "RPBE": 0.23, "optB86b-vdW": 0.29}, "r²SCAN binding energy of a pair 4.79 Å apart, partly with the quicker settings, eV": -0.04, "the path's highest hop that moves the guest": {"in which": "an atom of Si moves 3.18 Å", "its top over the lowest pair, eV": {"r²SCAN": 2.26, "PBEsol": 2.2, "RPBE": 2.11, "optB86b-vdW": 2.09}}, "directions": "That barrier is for travel along [0 0 1] or any equivalent. A vacancy that goes further than 5.5 Å from the guest wasn't tried, and might open more directions at that barrier.", "migration barrier in all three dimensions (an upper bound), eV": {"r²SCAN": 2.79, "PBEsol": 2.7, "RPBE": 2.58, "optB86b-vdW": 2.5}, "agreement": "r²SCAN, PBEsol, RPBE and optB86b-vdW put the migration barrier from 2.18 to 2.34 eV, a spread of 7% of r²SCAN's value."}, "rates": {"about": "Each is log₁₀ of a rate in s⁻¹, as ν exp(−E/kT) with that functional's energy. ν is 5.3 THz, the frequency in a sine-shaped well of the limiting hop's r²SCAN height, length and mass. That leaves out the entropy and the number of equivalent hops, which can add two or more decades, and an error of 0.1 eV is 0.75 decades at 400 °C.", "one pair's passages over the highest saddle": {"100 °C": {"r²SCAN": -18.0, "PBEsol": -18.8, "RPBE": -16.7, "optB86b-vdW": -17.1}, "400 °C": {"r²SCAN": -4.3, "PBEsol": -4.8, "RPBE": -3.6, "optB86b-vdW": -3.8}, "800 °C": {"r²SCAN": 2.1, "PBEsol": 1.8, "RPBE": 2.5, "optB86b-vdW": 2.4}}}, "the lowest form, in r²SCAN": {"form": "The guest lies off the sites, 1.28 Å from the nearest. Empty sites: Si (1.3 Å from the guest), Si (1.3 Å from the guest).", "guest's nearest atoms' distances, Å": {"Nb": [2.55, 2.55], "Si": [2.82, 2.82, 2.85, 2.85]}, "guest's Bader charge, e": 0.51, "guest's Bader volume, Å³": 13.9, "guest's moment, μB": 0.0, "relaxation volume, Å³": 9.5, "atoms around the guest (x y z from it, Å)": "Nb -1.96 1.09 -1.20; Nb 1.92 -1.15 1.21; Si 0.68 2.49 -1.13; Si 1.81 1.84 1.14; Si -1.92 -1.78 -1.13; Si -0.59 -2.54 1.13; Nb 0.61 -3.16 -1.09; Nb -3.05 -1.05 1.10; Nb 3.08 1.10 -1.08; Nb -0.59 3.22 1.08"}, "the highest saddle, in r²SCAN": {"on a hop in which": "an atom of Si moves 2.71 Å", "that atom's nearest atoms' distances, Å": {"Si": [2.35, 2.41], "Nb": [2.55, 2.55, 2.8], "K": [2.88]}, "guest's nearest atoms' distances, Å": {"Nb": [2.7, 2.74, 2.79, 3.0, 3.26], "Si": [2.77, 2.85, 2.88, 3.0, 3.04, 3.12, 3.35]}, "guest's Bader charge, e": 0.48, "guest's Bader volume, Å³": 13.5, "guest's moment, μB": 0.0, "relaxation volume, Å³": 14.4, "atoms around the guest (x y z from it, Å)": "Nb 0.34 1.70 -2.07; Nb 0.34 -2.71 0.21; Si 0.31 -1.60 -2.25; Nb -2.20 1.69 0.32; Si -0.97 0.90 2.53; Si -2.74 -0.59 -0.69; Si 2.76 -1.13 0.24; Nb 1.56 -0.53 2.50; Si 0.39 3.00 0.21; Si -0.85 -1.84 2.37; Nb 2.81 1.64 0.22; Si 2.72 0.18 -1.95"}, "path": {"about": "Energies here are r²SCAN's with the quicker settings, over form A, which is the lowest with the final ones. These hops can be repeated without end, and each round advances the guest by 2.19 Å along [0 0 1] on average.", "forms": {"A": {"energy, eV": 0.0, "form": "The guest lies off the sites, 1.28 Å from the nearest. Empty sites: Si (1.3 Å from the guest), Si (1.3 Å from the guest)."}, "B": {"energy, eV": 1.76, "form": "The guest is on a site of Si, 0.37 Å from its centre. Empty site: Si (2.8 Å from the guest)."}, "C": {"energy, eV": 1.05, "form": "The guest is on a site of Si, 0.38 Å from its centre. Empty site: Si (2.3 Å from the guest)."}}, "hops": [{"from": "A", "to": "B", "in which": "an atom of Si moves 3.18 Å", "top, eV": 2.24}, {"from": "B", "to": "C", "in which": "an atom of Si moves 2.71 Å", "top, eV": 2.23}, {"from": "C", "to": "B", "in which": "an atom of Si moves 2.71 Å", "top, eV": 2.23}, {"from": "B", "to": "A", "in which": "an atom of Si moves 3.18 Å", "top, eV": 2.24}]}, "run_times": ["r²SCAN relaxation of the perfect supercell, in our DFT code (162 atoms): 75 s on 16 vCPUs (AMD EPYC).", "r²SCAN single points at the full cutoff, on the fine mesh with a search for lower electronic states, and on the coarse mesh, in our DFT code, 8 runs (161 to 162 atoms): 32 to 44 s each on one H100.", "single points in PBEsol, RPBE, optB86b-vdW, in our DFT code, 4 runs (161 to 162 atoms): 11 to 28 s each on one H100.", "relaxations of a reference crystal or molecule in each functional, in our DFT code, 8 runs (1 to 9 atoms): 5 to 38 s each on 8 vCPUs (AMD EPYC).", "a search for forms and paths with the learned potential PET-OMat-S 1.0, which only proposes structures (161 atoms): 774 s on 8 vCPUs (AMD EPYC).", "a stretch of the search for the lowest path, which is many r²SCAN relaxations and elastic bands, in our DFT code (161 atoms): 272 s on one H100.", "a search for single sites' forms with the learned potential PET-OMat-S 1.0, which only proposes structures, 2 runs (161 to 162 atoms): 79 to 357 s each on 4 vCPUs (AMD EPYC).", "r²SCAN relaxations of one site, in our DFT code, 2 runs (161 to 162 atoms): 147 to 742 s each on 8 vCPUs (AMD EPYC, AMD EPYC 9755)."]}